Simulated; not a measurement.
{"formula": "Ga7Al3", "space_group": "C2/m", "property": "Bader charges", "method": {"name": "r²SCAN, with Bader's analysis of the density", "program": "our DFT code", "known_error": "In our tests on over 100 crystals, our DFT code's and VASP's mean charges of an element differed by 0.01 e in the median, and by about 0.3 e at most, in perchlorates, where our DFT code's match a calculation with all the electrons."}, "notes": ["Sites are numbered by element in the order of the structure's list, and are given only where an element's atoms differ by 0.05 e or more.", "A Bader charge is not an oxidation state: in a salt it's usually smaller, and in an alloy it also counts how the atoms share the space.", "Our own script averages the atoms' charges, and gives any maximum of the density on a bond between two like atoms of a non-metal or metalloid to those atoms.", "Electrons between the atoms, as in an electride, count as an atom's unless the density has a maximum there."], "values": {"mean_charges_e": {"Ga": -0.28, "Al": 0.65}, "charges_of_unlike_sites_e": {"Ga1": -0.23, "Ga2": -0.31, "Ga3": -0.42, "Ga4": -0.14}, "mean_basin_volumes_Å3": {"Ga": 18.3, "Al": 14.0}}, "structure": {"cell": {"a": 14.982, "b": 4.082, "c": 5.836, "beta": 107.14}, "sites": [["Ga", "2a", 0, 0, 0], ["Ga", "4i", 0.2011, 0, 0.5992], ["Ga", "4i", 0.3969, 0, 0.2001], ["Ga", "4i", 0.4026, 0, 0.7001], ["Al", "2c", 0, 0, 0.5], ["Al", "4i", 0.1996, 0, 0.0973]], "relaxed_in": "r²SCAN", "starting_structure": "a calculated one from the Alexandria database"}, "ground_state": {"method": "r²SCAN", "program": "our DFT code", "energy_above_hull_meV_per_atom": 124, "magnetic_order": "none"}, "run_times": {"this_property": ["Our DFT code, r²SCAN single point with Bader charges (10 atoms, 576 k-points): 16 s on 16 vCPUs (AMD EPYC)."]}}